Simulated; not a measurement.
{"formula": "Cs3LiTi7O16", "space_group": "P1", "property": "point defect", "of": {"defect": "F on O's site", "site": ["O", "1a", 0.1521, 0.4391, 0.2325]}, "method": {"name": "r²SCAN supercell at one k-point, searched from several starting structures in PBEsol, corrected for its size, and set against HSE06's band edges", "program": "VASP 6.6.1, with our DFT code for the band edges and the permittivity, and pydefect 0.10.1 for the correction"}, "notes": ["Only the nearest neighbours are listed, so longer bonds may be left out. In such a compound of Ti, HSE06's gap may be too wide as well as too narrow, and the levels' depths err with it. The edges' error also passes into the formation energies of charged states, and of those with a shallow or localised carrier.", "The remaining notes are on the crystal's structure and ground state.", "In a wide-gap oxide of Ti, V, Nb, Ta, Mo or W, the gap in r²SCAN is typically 0 to 15% below the measured edge of absorption, by our tests."], "caution": "Some of these results are doubtful; see the notes after them.", "structure": {"cell": {"a": 7.06, "b": 7.089, "c": 8.819, "alpha": 103.73, "beta": 89.93, "gamma": 114.7}, "sites": [["Cs", "1a", 0, 0, 0], ["Cs", "1a", 0.311, 0.6888, 1.0077], ["Cs", "1a", 0.6946, 0.318, 1.0157], ["Li", "1a", 0.0445, 0.6405, 0.3747], ["Ti", "1a", -0.0431, 0.3567, 0.6179], ["Ti", "1a", 0.2035, 0.0981, 0.6194], ["Ti", "1a", 0.285, 0.3971, 0.3735], ["Ti", "1a", 0.449, 0.8498, 0.6183], ["Ti", "1a", 0.5464, 0.145, 0.3906], ["Ti", "1a", 0.7107, 0.6037, 0.6191], ["Ti", "1a", 0.803, 0.8811, 0.3741], ["O", "1a", 0.0545, 0.1639, 0.4429], ["O", "1a", 0.1521, 0.4391, 0.2325], ["O", "1a", 0.0967, 0.272, 0.752], ["O", "1a", 0.2063, 0.5736, 0.5653], ["O", "1a", 0.3134, 0.9241, 0.4522], ["O", "1a", 0.3347, 1.0096, 0.7559], ["O", "1a", 0.3989, 0.2137, 0.2563], ["O", "1a", 0.4502, 0.3349, 0.5756], ["O", "1a", 0.5532, 0.6628, 0.4389], ["O", "1a", 0.6023, 0.7772, 0.7509], ["O", "1a", 0.6567, 0.9834, 0.2566], ["O", "1a", 0.6967, 0.0887, 0.5751], ["O", "1a", 0.7976, 0.4111, 0.4523], ["O", "1a", 0.8911, 0.7357, 0.233], ["O", "1a", 0.8667, 0.5418, 0.7556], ["O", "1a", 0.9388, 0.8413, 0.565]], "relaxed_in": "r²SCAN", "starting_structure": "a guess, made by putting other elements into another crystal's structure, and relaxing or resizing it with learned potentials"}, "values": {"host_band_gap_eV": 4.56, "stable_charges": [1, 0], "further_charges_may_be_stable": true, "transition_levels": [{"charges": "+1/0", "above_valence_band_eV": 3.68, "below_conduction_band_eV": 0.88, "kind": "electron localised at the defect"}], "formation_energy_with_fermi_level_at_valence_band_top_eV": {"+1": -3.85, "0": -0.17}, "formation_energy_with_fermi_level_in_mid_gap_eV": -1.57, "growth_for_these_energies": {"favours_the_defect": "most", "chemical_potentials_from_elements_at_0_K_eV": {"F": -4.86, "O": -4.4}, "in_equilibrium_with": ["solid Ti₂O₃ from the Materials Project", "solid CsLiF₂ from the Materials Project", "solid CsTi₆O₁₂ from the Materials Project", "solid Cs₃TiOF₅ (structure by analogy)"]}, "unpaired_electrons": {"+1": 0, "0": 1}, "capture_of_a_carrier": {"charge_before": 0, "captures": "hole", "zero_phonon_line_eV": 3.68, "relaxation_energy_eV": 0.93, "mean_phonon_energy_meV": 80, "huang_rhys_factor": 11.5, "classical_barrier_to_nonradiative_capture_eV": 2.05, "emission_peak_if_radiative_eV": 2.75, "emission_width_at_300_K_eV": 0.67}}, "ground_state": {"method": "r²SCAN", "program": "our DFT code", "energy_above_hull_meV_per_atom": 0, "magnetic_order": "none"}, "notes_on_the_results": {"notes": ["Its formation energy is below zero at every Fermi level, so either the crystal takes up this defect in bulk, or a competing phase that would limit it isn't listed.", "Charges from +1 to −1 were calculated, in a supercell of 81 atoms whose images lie 10.3 Å apart. There, at one mean-value k-point, away from Γ, VASP relaxed twelve defect structures with PBEsol, and then, with r²SCAN, the best at each charge that the defect held. A relaxation stops, often at its first step in the second functional, once it is predicted to gain under 4 meV more in the first or 8 meV in the second, and that gain is counted. One that runs out of steps may have up to 50 meV left. The size correction (after Kumagai and Oba) uses a static permittivity of 9 to 55 by axis. Of three sites it is on the one that is lowest at a charge of +1, by 0.36 and 0.50 eV in PBEsol. Its other charges were started only there, and on another site its levels may differ. Of the 16 sites that O has, only three were calculated.", "Aligned by the mean electrostatic potential, HSE06's valence-band top lies 0.68 eV below r²SCAN's, and its conduction-band bottom 0.56 eV above r²SCAN's, whose gap is 3.32 eV with the supercell's settings. Unless it is said below, a deep level stays put while those edges move, so its depth changes by that edge's shift.", "At the level (+1/0) the electron is localised on a single Ti (one with 1 F and 5 O neighbours). Its energy is taken from the orbital that it fills, in the distorted cell with that orbital empty, since r²SCAN would spread it out, and moves with the conduction-band bottom from r²SCAN to HSE06. It isn't known whether the defect can turn negative, since no starting structure put a second electron into the first one's distortion.", "At a charge of +1, it has 1 Ti at 1.93 Å and 1 Li at 2.11 Å, where O had 1 Ti at 1.71 Å and 1 Li at 2.06 Å. At a charge of 0 the defect has the localised electron. 85% of its orbital is on one Ti. The Ti's 5 bonds to O, of 1.85 to 2.05 Å, lengthen by between 0.04 and 0.10 Å, and its bond to F, of 1.93 Å, lengthens by 0.07 Å.", "At a charge of 0 the defect can capture a hole from the valence-band top, which frees 3.68 eV. The atoms then move, by 1.6 amu^½ Å in mass-weighted distance, and give 0.93 eV to phonons, so the emission peaks at 2.75 eV. Of that relaxation, 0.36 eV is the correction for the cell's size, mostly for the ions' polarisation beyond it. The motion and its forces are only those within the cell. By the forces that set off that motion, the phonons' mean energy is 80 meV, and so the Huang–Rhys factor is 12. That makes the band 0.64 eV wide at half its height in the cold, and 0.67 eV at 300 K. The two states' parabolas cross 2.1 eV up, which is the classical barrier to capture without light. Any error in HSE06's gap passes into these energies. Stiff modes rule the phonons' mean energy, so the Huang–Rhys factor is a lower bound. The hole is taken from its band's edge, though by this method it first traps itself in this crystal, by 0.66 eV, which would lower the zero-phonon line by as much. In our tests in GaN, this method's emission peaks were 0.15 to 0.9 eV too low.", "At a charge of −1 the extra electrons spread widely from each of the search's usual starting structures that settled in PBEsol, whose conduction band lies too low. So four distorted starting structures were relaxed again at a k-point where that band lies 0.06 eV higher. None gave a settled structure with those electrons localised in the gap. A DX centre isn't ruled out.", "By this method an electron also traps itself in the perfect crystal, by 0.56 eV, so no more than the rest of its depth binds it to the defect.", "F₂ and O₂ are taken as no richer than at 1000 K and 1 bar, and all else is at 0 K. With the Fermi level less than 3.85 eV above the valence-band top its energy is below zero, so it would form until it had pushed the Fermi level back. The supercell's shape and volume were held, and the strain around this F reaches its images, so the formation energies may be too high or too low.", "The remaining notes are on the crystal's structure and ground state.", "The crystal's relaxation moved far from the starting structure."], "on_the_method": {"known_error": "Twenty donors' levels were 0.15 eV from measured ones on average, but the seven deeper than 0.1 eV were 0.4 off and the worst 1.4; formation energies were 0.5 eV off for Schottky and Frenkel pairs, nearly all in halides, and a like calculation of neutral oxygen vacancies was 0.8 eV off."}}, "run_times": {"this_property": ["Our DFT code, r²SCAN single point (27 atoms, 24 k-points): 28 s on 4 vCPUs (Intel Xeon).", "Our DFT code, HSE06 single point with band energies (27 atoms, 18 k-points, bands at 4 k-points): 3.1 min on 16 vCPUs (Intel Xeon).", "Our DFT code, r²SCAN single point with band energies (27 atoms, 48 k-points, bands at 4 k-points): 10 s on 16 vCPUs (AMD EPYC).", "Our DFT code, r²SCAN DFPT Γ-point phonons, permittivity and Born charges with their ground state (27 atoms, 24 k-points, further k-points of its own for the field's response): 76 s on 16 vCPUs (AMD EPYC).", "pydefect, finite-size charge corrections, 14 runs: 2 to 7 s each on 4 vCPUs (AMD EPYC), summing to 50 s.", "Its runs, timed or not, include those on the perfect crystal, and any on an element, but not those behind its hull of competing phases."]}}